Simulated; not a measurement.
{"what": "Modifying a surface, as before an etch: added H, on Ge(111), with one H on each top Ge atom", "coverage": "12 H atoms in the cell, which is 9.6 per nm², or 4/3 for each (1×1) cell of the unreconstructed face", "series": "The coverage changes, through 2, 4, 6, 8 and 12 in the cell.", "method": "Plane-wave PAW DFT in our DFT code, with a smooth cutoff centred on 570 eV, a Γ-centred 3×3 mesh, a dipole correction, and Gaussian smearing of 0.02 eV, extrapolated to zero. Slabs and gases were relaxed in r²SCAN+rVV10. RPBE, rev-vdW-DF2 and HSE06 are single points on the r²SCAN+rVV10 structures and lattice, and of those only rev-vdW-DF2 has dispersion. The cell keeps the untreated lattice, so a modified layer can be strained. Energies have no zero-point, thermal or spin–orbit terms, and none is a barrier. Each slab's energy had a search for lower electronic states, spin-polarised ones included (a lighter one in HSE06). Each gas is the lowest of a few shapes, in each functional's own lowest spin, which needn't be the measured ground state.", "starting_surface": "Ge₅₄H₁₈, over 124.7 Å². The slab was cut from the bulk crystal, with 3 bilayers and an H-capped back. The lowest bilayer and its H are held.", "search": "Basin hopping with short anneals, on the learned potentials PET-MAD-XS and PET-MAD-S (1.6), which have no spin, tried 16,314 structures, with the added atoms on the surface, in its bonds and beneath it. From the lowest, 400 more were tried on another learned potential. The lowest structures on like materials and at a neighbouring coverage (after a further search) were also tried here, first on a learned potential. The surface's own atoms could move, but none was added or lost. A structure didn't count if a molecule had come off (but for a hydride that hydrogen bonds hold), if two like added atoms had bonded, if one lay among the held atoms, or if it stood over 6 Å above the starting top. DFT calculated 21 of them and relaxed 14, with PET-MAD-S choosing the optimiser's steps. The lowest in this cell needn't be the real surface's form, nor one that it can reach.", "known_errors": "This kind's check against measurements passed for structures, and missed for energies and levels. In r²SCAN+rVV10, 25 bond lengths of adatoms on metals, Si and Ge were off by a mean 1.3% (0.03 Å), and the commonest site was right in all 30 layers, though for I on Ni(100) the lowest structure was a rebuilt one, and not the measured overlayer. It overbound H, O, Cl and I on metals by a mean 12% of the bond to the free atom (0.41 eV in 14 cases, against a mark of 8%), and by 28% in the four with a halogen. On those 14, rev-vdW-DF2 erred by 12% and RPBE by 5%. They take the lowest calculated coverage, which can be below the measured one. In r²SCAN+rVV10, eight changes of a work function, ionisation energy or electron affinity were off by a mean 38% (0.51 eV, against a mark of 25%), and 11 of 12 measured signs were right. The largest error was 87% (2.6 eV), for O on diamond, where the search found a rebuilt layer that the real surface needn't have. No binding energy was checked on a semiconductor. Against nine measured enthalpies of reactions among main-group gases, the bare electronic energies were off by a mean 2% (0.16 eV) in r²SCAN+rVV10, 8% in RPBE, 5% in rev-vdW-DF2 and 2% in HSE06. Against four of tungsten's fluorides, which also lack spin–orbit coupling, r²SCAN+rVV10 overbound by a mean 7% (0.9 eV). Removal energies haven't been checked against measurements, and aren't etch rates. They can jump by several eV between coverages, with how well the hole heals. Of about 1,600 whose remaining atoms another calculation also reached, a fifth were over 10% lower with the rest in its lowest known form. RPBE's removal energies can be far below the others'. In one test each on Si, TiN and HfO₂, relaxing the slabs in RPBE at its own volume raised them by 1, 5 and 19% (up to 0.65 eV), which closed under a fifth of that difference. A second search, twice as hard and from another seed, ended over 0.05 eV a cell above or below the first in 3 of 78 plain overlayers, and in 33 of 76 rebuilt layers. Those 33 differed by a median 3% of the mean reaction energy (0.04 eV), and four by over 10%. On the same structures and one k-point, VASP differed from our DFT code by a mean 0.7% in both 173 reaction energies (0.01 eV) and 100 removal energies (0.03 eV). Lower structures can still have been missed. A rebuilt layer's shift of levels depends on the structure that its search ended in, which all the methods share. In 76 such layers a second search moved it by a mean 22% (0.24 eV) in r²SCAN+rVV10, and by up to 2 eV, with a change of sign. It moved 78 plain overlayers' shifts by a mean 4%, and seven of those by 0.05 to 0.5 eV.", "lowest_structure_in_r²SCAN+rVV10": "Back bonds broken in the cell: 6. Added atoms that lie beneath a neighbour: 0. Atoms other than H, N, O, S and halogens that lie over 1.2 Å from the starting places that they best match: 3 Ge (up to 5.2 Å; 3 lifted by over 1.5 Å, and at most 3.7).", "reaction_energies_eV (negative is downhill)": [{"reaction": "1/2 H₂(g) → H(surface)", "mean_from_the_starting_surface": {"r²SCAN+rVV10": 0.21, "RPBE": 0.24, "rev-vdW-DF2": 0.23, "HSE06": 0.19}, "methods_on_its_sign": "they agree", "mean_from_8_to_12_in_the_cell": {"r²SCAN+rVV10": 0.19, "RPBE": 0.21, "rev-vdW-DF2": 0.22, "HSE06": 0.17}}, {"reaction": "H(g) → H(surface)", "mean_from_the_starting_surface": {"r²SCAN+rVV10": -2.13, "RPBE": -2.05, "rev-vdW-DF2": -2.2, "HSE06": -2.07}, "methods_on_its_sign": "they agree"}], "taking_off_an_atom": {"about": "The energy to take one atom of the surface into the gas, alone or with ligands from within 5 Å. PET-MAD-S ranked up to 12 unlike atoms that have enough within that reach, mostly with only their own and the nearest others, and DFT relaxed what the easiest of those left behind. That had no further search, so each value is an upper bound on its reaction's energy in this cell. A lone atom was taken from a modified site. Bonds and moves are net changes, since a like atom can drop into the hole. Only these products were tried.", "from_this_surface": [{"leaves_as": "GeH₃(g)", "its_unpaired_electrons_in_r²SCAN+rVV10": 1, "energy_eV": {"r²SCAN+rVV10": 2.51, "RPBE": 1.98, "rev-vdW-DF2": 2.42, "HSE06": 2.4}, "methods_on_the_sign": "they agree", "bonds_cut": {"Ge–H": 2, "Ge–Ge": 1}, "net_bonds_gained_by_the_rest": {"Ge–H": 1}, "its_ligands": "It had 3 of its 3 ligands, but by the net change it left 1 of those behind, and took 1 from other atoms.", "atoms_tried": 9, "largest_move_of_the_rest_Å": 1.52}, {"leaves_as": "GeH₂(g)", "its_unpaired_electrons_in_r²SCAN+rVV10": 0, "energy_eV": {"r²SCAN+rVV10": 2.29, "RPBE": 1.72, "rev-vdW-DF2": 2.01, "HSE06": 2.05}, "methods_on_the_sign": "they agree", "bonds_cut": {"Ge–H": 1, "Ge–Ge": 1}, "net_bonds_gained_by_the_rest": {"Ge–H": 1}, "its_ligands": "It had 2 of its 2 ligands already.", "atoms_tried": 9, "largest_move_of_the_rest_Å": 1.94}, {"leaves_as": "GeH₄(g)", "its_unpaired_electrons_in_r²SCAN+rVV10": 0, "energy_eV": {"r²SCAN+rVV10": 1.36, "RPBE": 0.63, "rev-vdW-DF2": 1.02, "HSE06": 1.16}, "methods_on_the_sign": "they agree", "bonds_cut": {"Ge–Ge": 1, "Ge–H": 1}, "its_ligands": "It had 3 of its 4 ligands, and took 1 from other atoms.", "atoms_tried": 9, "largest_move_of_the_rest_Å": 0.85}], "from_the_starting_surface": [{"leaves_as": "GeH(g)", "its_unpaired_electrons_in_r²SCAN+rVV10": 1, "energy_eV": {"r²SCAN+rVV10": 5.63, "RPBE": 4.2, "rev-vdW-DF2": 4.74, "HSE06": 5.51}, "methods_on_the_sign": "they agree", "bonds_cut": {"Ge–Ge": 3}, "its_ligands": "It had 1 of its 1 ligand already.", "atoms_tried": 2, "largest_move_of_the_rest_Å": 0.19, "doubts": ["Some of these results are doubtful; see the notes after them."], "notes_on_the_results": {"doubts": ["It has little or no gap in r²SCAN+rVV10, and the mesh was chosen for a slab with one."]}}]}, "the_modified_layer": {"about": "All in r²SCAN+rVV10, as means over each group. For the surface's own atoms, two numbers are the values before and after the modification. Bonds are judged by distance. A back bond joins two of the starting surface's atoms, other than H and terminal groups, and counts as broken once it's 25% longer or another atom has gone into it. ICOHP (more negative for a stronger covalent bond, and not a bond energy) and the bond order ICOBI come from our DFT code's own, still provisional projection, and compare only between bonds of the same elements. Bader's charges are left out where their basins are in doubt. Löwdin's depend on the projection, and show only trends.", "added_atoms": [{"atoms": "12 H, bonded to 1 Ge", "height_over_those_Å": 0.6, "Bader_charge_e": -0.31, "Löwdin_charge_e": -0.03, "H–Ge": {"length_Å": 1.53, "ICOHP_eV": -6.02, "ICOBI": 0.95}}], "lowest_and_highest_added_atom_over_the_starting_top_Å": [-3.3, 3.65], "mean_distance_to_the_nearest_like_added_atom_Å": {"H": 2.51}, "the_surface's_atoms": [{"atoms": "5 Ge, bonded to 1 H of the added atoms", "rise_Å": 0.08, "Bader_charge_e": [0.12, 0.43], "change_of_Löwdin_charge_e": 0.07, "back_bonds_an_atom": {"before": 3.6, "kept": 2.6, "broken": 1.0}, "kept_back_bonds": {"to": "Ge", "length_Å": [2.443, 2.431], "ICOHP_eV": [-5.27, -5.34], "ICOBI": [0.898, 0.915]}}, {"atoms": "2 lifted Ge, bonded to 2 H of the added atoms", "rise_Å": 3.54, "Bader_charge_e": [0.16, 0.8], "change_of_Löwdin_charge_e": 0.16, "back_bonds_an_atom": {"before": 3.5, "kept": 1.5, "broken": 2.0}, "kept_back_bonds": {"to": "Ge", "length_Å": [2.438, 2.41], "ICOHP_eV": [-5.29, -5.37], "ICOBI": [0.904, 0.967]}}, {"atoms": "1 lifted Ge, bonded to 3 H of the added atoms", "rise_Å": 3.37, "Bader_charge_e": [0.0, 0.97], "change_of_Löwdin_charge_e": 0.24, "back_bonds_an_atom": {"before": 4.0, "kept": 1.0, "broken": 3.0}, "kept_back_bonds": {"to": "Ge", "length_Å": [2.438, 2.419], "ICOHP_eV": [-5.29, -5.3], "ICOBI": [0.904, 0.951]}}], "broken_back_bonds_in_the_cell": 6}, "levels_eV": {"about": "The edges are the highest filled and lowest empty levels on the mesh, from the vacuum over the top face. The whole slab's are often states of its untreated back, so the upper half's take only levels with a third or more of their weight above about the starting slab's middle, and can jump by 1 eV or more as a level crosses that share. They are a thin slab's, which may be surface states, and aren't the bulk's ionisation energy or electron affinity.", "edges": {"r²SCAN+rVV10": {"before": {"whole_slab": [-4.54, -3.73], "upper_half": [-4.54, -3.73]}, "after": {"whole_slab": [-4.62, -3.66], "upper_half": [-4.85, -3.66]}}, "HSE06": {"before": {"whole_slab": [-4.7, -3.52], "upper_half": [-4.7, -3.52]}, "after": {"whole_slab": [-4.82, -3.47], "upper_half": [-5.04, -3.47]}}}, "rise_of_the_vacuum_level_over_the_held_atoms'_potential": {"r²SCAN+rVV10": 0.01, "RPBE": 0.03, "rev-vdW-DF2": 0.0, "HSE06": 0.04}}, "other_structures": {"others_that_r²SCAN+rVV10_relaxed_to_within_0.01_to_0.2_eV_a_cell": 3}, "structure": {"about": "Relaxed in r²SCAN+rVV10, in Cartesian Å, and without its 27 deepest atoms.", "cell": [[12.0, 0.0, 0.0], [-6.0, 10.392, 0.0], [0.0, 0.0, 30.0]], "added": ["H -0.39 8.41 16.03", "H 6.38 2.13 13.98", "H 6.38 4.61 13.98", "H -0.09 9.73 13.95", "H -0.15 5.25 13.91", "H 4.24 3.37 13.86", "H 1.97 6.52 13.80", "H 8.98 4.09 11.30", "H -2.08 9.12 11.20", "H 7.28 7.32 10.51", "H -2.06 8.08 9.08", "H 8.08 4.68 9.07"], "others": ["Ge -0.61 8.42 14.52", "H -2.11 8.34 14.24", "Ge 0.48 6.56 13.44", "Ge 5.70 3.37 13.41", "H -1.18 2.99 12.53", "H 3.94 0.80 12.52", "H 2.03 10.38 12.40", "H 4.06 6.92 12.36", "H 6.01 10.36 12.36", "H 1.96 3.45 12.33", "Ge -1.72 3.30 11.12", "Ge 3.97 0.25 11.09", "Ge 0.18 6.78 11.05", "Ge 5.87 3.42 11.00", "Ge 2.00 10.38 10.86", "H -1.16 7.50 10.86", "Ge 4.03 6.91 10.82", "Ge 6.01 10.35 10.82", "Ge 1.98 3.45 10.79", "H 7.11 4.24 10.67", "Ge 6.00 1.16 10.09", "Ge 2.01 8.07 10.08", "Ge 10.01 1.13 10.06", "Ge 3.98 4.60 10.05", "Ge 1.98 1.15 10.04", "Ge 0.01 4.60 10.03", "Ge 6.02 8.06 10.02", "Ge 5.99 1.16 7.64", "Ge 1.99 8.07 7.63", "Ge 10.00 1.16 7.62", "Ge 4.01 4.61 7.61", "Ge 2.00 1.15 7.60", "Ge -0.01 4.62 7.60", "Ge 6.00 8.08 7.59", "Ge -2.01 8.09 7.54", "Ge 8.02 4.63 7.54", "Ge 3.99 9.24 6.80", "Ge 7.99 2.31 6.80", "Ge 0.00 9.24 6.80", "Ge 2.00 5.77 6.80", "Ge 0.00 2.30 6.80", "Ge 4.00 2.31 6.80", "Ge 6.00 5.77 6.79", "Ge -4.01 9.24 6.78", "Ge -1.99 5.78 6.77"]}, "run_times": ["r²SCAN+rVV10 relaxation of the starting surface in our DFT code, with other functionals' single points (72 atoms): 608 s on 16 vCPUs (AMD EPYC).", "r²SCAN+rVV10 relaxations of a gas in our DFT code, with other functionals' single points, 6 runs (1 to 5 atoms): 29 to 582 s each on 8 vCPUs (AMD EPYC, Intel Xeon).", "relaxations with the treatment undone, on the learned potential PET-MAD-S (1.6): 30 s on 16 vCPUs (AMD EPYC 9755).", "r²SCAN+rVV10 relaxations of the surfaces that products leave behind, in our DFT code, with other functionals' single points, 3 runs (70 to 80 atoms): 2,719 to 6,525 s each on 16 vCPUs (AMD EPYC, AMD EPYC 9755).", "HSE06 single points in our DFT code, from r²SCAN+rVV10's states (70 atoms): 98 s on one H200.", "a look for atoms to remove, on the learned potential PET-MAD-S (1.6): 20 s on 16 vCPUs (Intel Xeon).", "basin hopping on the learned potentials PET-MAD-XS and PET-MAD-S (1.6), 3 runs (84 atoms): 1,557 to 2,524 s each on 16 vCPUs (AMD EPYC, Intel Xeon).", "random changes to structures, with no calculation, 2 runs: 4 to 6 s each on 4 vCPUs (AMD EPYC).", "relaxations with a learned potential, and not DFT, 5 runs (84 atoms): 1 to 29 s each on one shared H100.", "r²SCAN+rVV10 relaxations of a coverage's candidates in our DFT code, with other functionals' single points, 2 runs (84 atoms): 1,619 to 2,709 s each on 16 vCPUs (AMD EPYC, AMD EPYC 9755).", "HSE06 single points in our DFT code, from r²SCAN+rVV10's states, 2 runs (80 atoms): 64 to 178 s each on one H100."]}